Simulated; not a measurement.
{"formula": "Ag3PO4", "space_group": "I-42m", "property": "electronic permittivity and Born charges", "method": {"name": "HSE06 perturbation theory, with the ions held, on the structure from r²SCAN", "program": "dft", "known_error": "In our tests of HSE06 on 19 crystals without moments, the electronic permittivity was typically 2% from the measured one, and at worst 35% too low."}, "notes": ["The indices and the reflectance, at normal incidence, hold well below the gap and above the vibrations, and the polarisability is by Clausius and Mossotti's relation. A single permittivity is a mean over directions, and the single index and the reflectance follow from the mean electronic permittivity. The principal indices are listed lowest first, and the birefringence is their spread.", "Tensors have x along a and y in the plane of a and b, and a Born tensor is that of the atom at its site's listed position, with a row for each direction of the field. An element's sites are numbered in the structure's order.", "The remaining notes are on the crystal's structure and ground state.", "r²SCAN puts Cu's and Ag's filled d levels too high, so such a compound's gap is typically 0.8 to 1.5 eV too narrow, and can close."], "caution": "Some of these results are doubtful; see the notes after them.", "structure": {"cell": {"a": 4.874, "c": 9.634}, "sites": [["Ag", "2a", 0, 0, 0], ["Ag", "4d", 0, 0.5, 0.25], ["P", "2b", 0, 0, 0.5], ["O", "8i", 0.1831, 0.1831, 0.4074]], "relaxed_in": "r²SCAN", "starting_structure": "a calculated one from the Open Quantum Materials Database"}, "values": {"electronic_permittivity": 3.5, "refractive_index": 1.87, "principal_refractive_indices": [1.868, 1.868, 1.874], "birefringence": 0.006, "reflectance_below_the_gap": 0.092, "electronic_polarisability_Å3_per_formula_unit": 12.4, "electronic_permittivity_tensor": [[3.49, 0, 0], [0, 3.49, 0], [0, 0, 3.51]], "born_charges_e": [{"site": "Ag1", "mean": 1.32, "tensor": [[1.59, 0, 0], [0, 1.59, 0], [0, 0, 0.79]]}, {"site": "Ag2", "mean": 1.31, "tensor": [[1.19, 0.04, 0], [-0.04, 1.19, 0], [0, 0, 1.55]]}, {"site": "P", "mean": 3.58, "tensor": [[3.58, 0, 0], [0, 3.58, 0], [0, 0, 3.56]]}, {"site": "O", "mean": -1.88, "tensor": [[-1.89, -0.42, 0.48], [-0.42, -1.89, 0.48], [0.45, 0.45, -1.86]]}]}, "measured": ["Measured on Ag3PO4 (cubic, H2_1 type): refractive index 1.975 (at 589 nm)."], "ground_state": {"method": "r²SCAN", "program": "dft", "energy_above_hull_meV_per_atom": 35, "magnetic_order": "none"}, "notes_on_the_results": {"notes": ["Where the gap without exact exchange is narrow or closed, as it is here, HSE06's electronic permittivity can be far off.", "The structure's stability wasn't tested in HSE06. In r²SCAN a vibration at Γ is imaginary, at 34i cm⁻¹.", "The remaining notes are on the crystal's structure and ground state.", "The crystal lies 35 meV per atom above another structure of this formula, one built by analogy with a form of Ag₃VO₄, in space group C2/c.", "Another structure of this formula, a measured one (COD 1007043) in space group P-43n, lies 23 meV per atom below the crystal."]}, "run_times": {"this_property": ["HSE06 single point (8 atoms, 75 k-points): 23 s on 16 vCPUs (Intel Xeon).", "HSE06 DFPT permittivity and Born charges with their ground state (8 atoms, 75 k-points, further k-points of its own for the field's response): 43 s on 16 vCPUs (Intel Xeon).", "Together these used 18 vCPU-minutes."]}}